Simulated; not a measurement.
{"formula": "CeRhIn5", "space_group": "P4/mmm", "property": "the elastic constants, and the bulk, shear and Young's moduli", "method": {"name": "small strains, starting from the crystal as relaxed in r²SCAN+rVV10", "program": "our DFT code", "run_in": "r²SCAN+rVV10", "as_run": ["Our DFT code strained the relaxed crystal, in r²SCAN+rVV10."], "in_general": "The cell is strained slightly along each independent direction, its atoms are relaxed, and the elastic constants are read from the stresses, in the ground state's own method and magnetic order. The moduli are Hill's means for a dense polycrystal at 0 K. They say how a perfect crystal gives at first, and nothing of when it yields or breaks. Our DFT code, VASP or ABINIT gives the forces and stresses, and our own scripts fit the constants to them. Outside our DFT code they also relax the atoms, and they correct VASP's stress for its cutoff."}, "notes": ["Our DFT code strained the relaxed crystal, in r²SCAN+rVV10."], "caution": "Some of these results are doubtful; see the notes after them.", "values": {"bulk_modulus_in_GPa": 79, "shear_modulus_in_GPa": 46, "Young's_modulus_in_GPa": 116}, "structure": {"cell": {"a": 4.66, "c": 7.491}, "sites": [["Ce", "1a", 0, 0, 0], ["Rh", "1b", 0, 0, 0.5], ["In", "1c", 0.5, 0.5, 0], ["In", "4i", 0, 0.5, 0.3046]], "relaxed_in": "r²SCAN+rVV10", "starting_structure": "a calculated one from the Materials Project"}, "notes_on_the_results": {"notes": ["Elastic constants in GPa (atoms relaxed under strains of about 2%, x along a and y in the plane of a and b): C₁₁ = 146, C₁₂ = 38.4, C₁₃ = 50.1, C₃₃ = 138, C₄₄ = 47.4, C₆₆ = 41.4.", "A polycrystal, by Hill's mean: bulk modulus 78.5 GPa, shear modulus 46.4 GPa, Young's modulus 116 GPa, Poisson's ratio 0.25.", "The constants are rough, as the moments change abruptly under strain."], "on_the_method": {"caveats": ["The constants are rough, as the moments change abruptly under strain."]}}, "run_times": {"this_calculation": ["Our DFT code, r²SCAN+rVV10 relaxation in a fixed cell for the elastic constants, 5 runs (14 atoms, 11×11×11 k-mesh, spin-polarised): from 2.5 min (3 steps) to 20 min (4 steps) on 16 vCPUs, summing to 50 min."]}}